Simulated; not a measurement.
{"fragment": "MoF2", "formula": "MoF2", "face": "Mo(111)", "about": "Part of a network of reactions for the thermal atomic layer deposition of Mo on itself. The slab was cut from the crystal at rev-vdW-DF2's lattice (a = 3.149 Å), and is 9.7 Å thick, with its lowest 50% of atoms held. In rev-vdW-DF2 its surface energy is 8% above that of the lowest face that was tried, (110). In rev-vdW-DF2's tests of this slab with Cl, CO and an adatom, a finer k-mesh than the energies' moved an energy of adsorption by up to 0.03 eV (1.5%), a wider cell (where the site was the same) by 0.010 eV (0.6%), and more held layers by 0.06 eV (3.7%), where the percentages are of those energies' mean size.", "method": "Plane-wave PAW DFT. rev-vdW-DF2 made the structures and vibrations, from starts that learned potentials proposed, and r²SCAN+rVV10, optB88-vdW and RPBE are single points on those structures. optB88-vdW is close kin to rev-vdW-DF2, so their agreement shows little, and RPBE has no dispersion, so it binds large fragments too weakly. A star marks what is adsorbed. Each fragment is alone in its cell on a clean face, where a film that grows is crowded and rough. Energies are electronic, with no zero-point energy unless they say so. The slab is Mo84, with its lowest 42 atoms held, in a cell of 1.20 nm² by 25 Å, with a dipole correction. Its k-mesh is 2×2 shifted for structures and 3×3 shifted for energies, which are extrapolated from a Gaussian smearing of 0.2 eV. Each energy had a search for lower electronic states. rev-vdW-DF2's also tested for a magnet, and the other methods have spin only where it found one. Free molecules and solids were relaxed in rev-vdW-DF2 too, in cells and meshes of their own, and each method has one cutoff for them and the slab. Atoms count as bonded within 1.22 times the sum of their covalent radii plus 0.1 Å, and hollows of different stacking aren't told apart. Wavenumbers are with the slab held still, so by the reduced mass the stretch of a bond to one of its atoms is too low, by up to about half where that atom is much the lighter.", "search": "The learned potential PET-MAD relaxed 112 starts, which were made by docking it at random sites. It then tried 64 changes to the lowest. Another learned potential relaxed 144 more starts. DFT relaxed 2 of the proposed structures.", "known_errors": ["Against 9 binding energies of H, O and small molecules on Ru, Rh and Ir, derived from measurements, the mean absolute error was 0.33 eV (29% of the mean size) in rev-vdW-DF2, 0.49 (43%) in r²SCAN+rVV10, 0.33 (29%) in optB88-vdW and 0.29 (25%) in RPBE. In rev-vdW-DF2, all of them were too strong. RPBE's error is mostly that of NH₃ and two alkanes, which it binds too weakly or not at all. In rev-vdW-DF2, 7 differences between them of over 0.2 eV (0.61 on average) were 25% off, and 100% had the right sign. So rev-vdW-DF2 missed our pass mark (0.2 eV and 25%, with differences under 50% off and 85% right in sign). Trends between faces are barely tested. No measured case had a halogen, a precursor or a large ligand, or was on Mo or a compound.", "In all 26 whole reactions that were checked against tabulated enthalpies (of metal halides, carbonyls and RuO₄), all four methods put the way from the gaseous precursor to the film too far uphill, by a mean 1.6 to 1.9 eV a molecule (47% to 57% of the mean size). Their spread doesn't show this error, and how it's shared among the steps is unknown.", "A random 75 early fragments were searched again, about three times as hard and from another seed. In rev-vdW-DF2 that found a state over 0.1 eV lower (3% of a mean formation energy) in 6 of them, by at most 0.8 eV. The larger ones among them had had about 50 to 65 starts on PET-MAD, where later ones have 112."], "first_starts_that_became_something_else_on_PET-MAD": {"MoF* + F*": 3}, "formation_energy_eV": {"reaction": "Mo(solid) + 2 HF(g) → MoF2* + H2(g)", "rev-vdW-DF2": -3.16, "r²SCAN+rVV10": -3.53, "optB88-vdW": -3.33, "RPBE": -2.73, "range": "0.80 eV, 25% of their mean size (0.37 eV without RPBE)", "signs": "agree"}, "in_rev-vdW-DF2": {"bonded": "Mo to 7 Mo; F to 1 Mo (×2)", "bonds_to_the_slab_Å": {"Mo1–Mo(s)": [2.47, 2.64, 2.66, 2.66, 3.0, 3.07, 3.07], "F2–Mo(s)": [2.09], "F3–Mo(s)": [2.09]}, "own_bonds_Å": {"Mo1–F2": 2.13, "Mo1–F3": 2.14}, "bader_charge_e": -0.87, "bader_charges_e": {"Mo1": 0.53, "F2": -0.7, "F3": -0.7}, "work_function_eV": {"clean": 4.27, "with_it": 4.7}, "d_band_centre_of_the_bonded_atoms_when_clean_eV": -0.17, "largest_move_of_a_slab_atom_Å": 0.16, "wavenumbers_cm-1": "107 111 144 144 203 232 242 423 443", "structure_Å": "Mo1 0.00 0.00 0.90; F2 1.74 -0.32 2.10; F3 -1.18 -1.32 2.10; Mo(s) 0.00 0.01 -1.57; Mo(s) 0.83 -2.40 -0.70; Mo(s) 1.70 1.99 -0.70; Mo(s) -2.57 0.52 -0.70; Mo(s) -1.72 -1.89 0.16; Mo(s) 2.52 -0.43 0.16; Mo(s) -0.82 2.37 0.08"}, "run_times": ["a search for a fragment's poses with the learned potential PET-MAD (87 atoms): 805 s on 16 vCPUs (Intel Xeon).", "relaxations with a learned potential, and not DFT (87 atoms): 21 s on one shared H100.", "rev-vdW-DF2 relaxation of a slab, 3 runs (84 to 87 atoms): 71 to 480 s each on 16 vCPUs (AMD EPYC, Intel Xeon).", "rev-vdW-DF2 single point on a slab, with a search for lower electronic states, 3 runs (84 to 87 atoms): 55 to 1,409 s each on 16 vCPUs (AMD EPYC, Intel Xeon).", "r²SCAN+rVV10 single point on a slab, with a search for lower electronic states, 2 runs (84 to 87 atoms): 183 to 804 s each on 16 vCPUs (AMD EPYC, Intel Xeon).", "optB88-vdW single point on a slab, with a search for lower electronic states, 2 runs (84 to 87 atoms): 81 to 247 s each on 16 vCPUs (Intel Xeon).", "RPBE single point on a slab, with a search for lower electronic states, 2 runs (84 to 87 atoms): 57 to 168 s each on 16 vCPUs (AMD EPYC, Intel Xeon).", "rev-vdW-DF2 force constants of an adsorbate by finite differences in the DFT code (87 atoms): 338 s on 16 vCPUs (AMD EPYC)."]}